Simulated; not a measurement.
{"step": "CH3OH* → CH2OH* + H*", "covered_by": "CO*, 8 in the cell, or 7.1 a nm²", "face": "Mo(110)", "about": "Part of a network of reactions for the thermal atomic layer deposition of Mo on itself. The slab was cut from the crystal at rev-vdW-DF2's lattice (a = 3.149 Å), and is 6.7 Å thick, with its lowest 50% of atoms held. In rev-vdW-DF2's tests of this slab with Cl, CO and an adatom, a finer k-mesh than the energies' moved an energy of adsorption by up to 0.03 eV (1.5%), a wider cell (where the site was the same) by 0.02 eV (0.8%), and more held layers by 0.02 eV (0.9%), where the percentages are of those energies' mean size. ", "method": "Plane-wave PAW DFT in our DFT code. rev-vdW-DF2 made the structures and vibrations, from starts that learned potentials proposed, and r²SCAN+rVV10, optB88-vdW and RPBE are single points on those structures. optB88-vdW is close kin to rev-vdW-DF2, so their agreement shows little. RPBE has no dispersion, so it binds large fragments too weakly, to the slab and to each other. A star marks what is adsorbed. Energies are electronic, with no zero-point energy unless they say so. PET-MAD ran with D3 dispersion. The slab is Mo64, with its lowest 32 atoms held, in a cell of 1.12 nm² by 25 Å, with a dipole correction. Its k-mesh is 2×2 shifted for structures and 3×3 for energies, which are extrapolated from a Gaussian smearing of 0.2 eV. Each energy had a search for lower electronic states. rev-vdW-DF2's also tested for a magnet, and the other methods have spin only where it found one. In a bond or a structure the slab's atoms are marked (s) and the layer's (l), and z is from the slab's highest atom under the layer alone. Atoms count as bonded within 1.22 times the sum of their covalent radii plus 0.1 Å, and hollows of different stacking aren't told apart. Wavenumbers are with the slab held still, so by the reduced mass the stretch of a bond to one of its atoms is too low, by up to about half where that atom is much the lighter. The layer is held still too, so the stretch of a heavy atom's bond to one of its light atoms can be several times too low. The layer's copies are spectators, and whatever the equation names is added to them. Every structure has that same count, which stay whole on the slab but are arranged anew, and its energy is taken against the layer alone, as its own search arranged it, which needn't be the lowest way. What is added can squeeze the spectators into the rest of a small cell, which can cost more than on a wide face at this coverage. Only a metal atom that is added, bare or in a complex, may bond to spectators, and not if one of its ligands is their like. Any other bond to one counts as another species, and so as another step. Whether such a layer would form, or last at a process's temperature, isn't tested here. Each reactant and product is at its lowest found, in a cell of its own with the whole layer.", "the_layer_alone_in_rev-vdW-DF2": {"copies_by_their_bonds": {"C to 3 Mo": 8}}, "search": "The learned potential PET-MAD began 18 scans and 40 guesses with the bonds half made, tried tops in 64 further arrangements of the spectators, and refined the lowest. DFT tried 3 of its lowest paths, and a lower one may exist. Moves between sites, of the spectators too, are taken to be faster than the step.", "known_errors": ["Against 15 barriers of small molecules on Ru, Rh, Ir and NiAl, derived from measurements (three are those of functionals that match molecular beams, one of them RPBE), the mean absolute error was 0.41 eV (46% of the mean size) in rev-vdW-DF2, 0.50 (55%) in r²SCAN+rVV10, 0.35 (39%) in optB88-vdW and 0.16 (18%) in RPBE. On average rev-vdW-DF2 put the 7 from the gas 0.56 eV (77%) too low, the 5 splittings on the surface 0.29 eV (31%) too low and the 3 recombinations 0.28 eV (22%) too high. In rev-vdW-DF2, 29 differences between them of over 0.2 eV (0.87 on average) were 58% off, and 86% had the right sign. So rev-vdW-DF2 missed our pass mark (0.2 eV and 25%, with differences under 50% off and 85% right in sign). RPBE met it. Trends between faces are barely tested. No measured case had a halogen, a precursor or a large ligand, or was on Mo or a silicide.", "That check is of clean faces. Among spectators only two values were checked, water's binding among O on Ru and CO's barrier to burning among O on Rh (with 0.44 of a layer, against the measured 0.5), and the mean absolute error was 0.18 eV (20% of the mean size) in rev-vdW-DF2, 0.33 (37%) in r²SCAN+rVV10, 0.18 (21%) in optB88-vdW and 0.27 (30%) in RPBE. These are too few for a pass.", "A lower arrangement may exist. A fragment that is no step's reactant has seldom had such a start.", "Of 161 random states and tops on covered faces, a search twice as long from another seed found one lower by over 0.1 eV for 29 (18%), by 1.12 eV at most, and only a higher one for 25. It found one for 1 of the 2 that had none.", "In 14 random cases with no spin in the narrower cells, VASP's r²SCAN+rVV10 gave the saddles' heights over their two ends within 0.008 eV of this program's on average (1.0% of their mean size), and 0.04 eV at worst."], "outcome": "The top is a saddle that was converged on DFT's forces, with a negative curvature along its mode. DFT relaxations from its two sides gave the structures before and after it. Those could stop at 0.05 eV/Å, so either may be a shelf and no true minimum.", "top_above_the_reactants_eV": {"covered": {"rev-vdW-DF2": 0.76, "r²SCAN+rVV10": 0.71, "optB88-vdW": 0.89, "RPBE": 1.03, "range": "0.32 eV, 38% of their mean size (0.18 eV without RPBE)"}, "clean": {"rev-vdW-DF2": 0.69, "r²SCAN+rVV10": 0.72, "optB88-vdW": 0.78, "RPBE": 0.91}}, "top_above_the_free_molecule_eV": {"covered": {"rev-vdW-DF2": -0.41, "r²SCAN+rVV10": -0.56, "optB88-vdW": -0.41, "RPBE": 0.69, "range": "1.25 eV, 242% of their mean size (0.15 eV without RPBE)", "signs": "differ, but only by RPBE's"}, "clean": {"rev-vdW-DF2": -0.15, "r²SCAN+rVV10": -0.25, "optB88-vdW": -0.09, "RPBE": 0.63}}, "top_above_the_products_eV": {"covered": {"rev-vdW-DF2": 0.72, "r²SCAN+rVV10": 0.86, "optB88-vdW": 0.8, "RPBE": 0.67, "range": "0.19 eV, 25% of their mean size (0.14 eV without RPBE)"}, "clean": {"rev-vdW-DF2": 1.25, "r²SCAN+rVV10": 1.38, "optB88-vdW": 1.25, "RPBE": 1.17}}, "reaction_energy_eV": {"covered": {"rev-vdW-DF2": 0.04, "r²SCAN+rVV10": -0.15, "optB88-vdW": 0.09, "RPBE": 0.36, "range": "0.51 eV, 319% of their mean size (0.24 eV without RPBE)", "signs": "differ"}, "clean": {"rev-vdW-DF2": -0.56, "r²SCAN+rVV10": -0.66, "optB88-vdW": -0.47, "RPBE": -0.26}}, "rise_of_the_top_from_the_clean_face_eV": {"rev-vdW-DF2": -0.26, "r²SCAN+rVV10": -0.31, "optB88-vdW": -0.32, "RPBE": 0.05, "range": "0.37 eV, 157% of their mean size (0.06 eV without RPBE)", "signs": "differ, but only by RPBE's"}, "rates": {"about": "By transition-state theory, at kT/h over the highest in free energy of the top and the two sides, with no tunnelling, diffusion or count of equivalent paths. Where two fragments meet, a constant is per site, and is to be multiplied by both coverages. The adsorbate's atoms vibrate harmonically on a rigid slab, with imaginary modes and those under 50 cm⁻¹ raised to that, which understates the entropy of what is loosely bound. They leave out the layer's own vibrations and the entropy of its arrangements.", "°C": [200, 300, 400], "forward": {"rev-vdW-DF2_zero_point_change_to_the_top_eV": -0.16, "rev-vdW-DF2_prefactor_over_the_top_at_300_°C_per_s": "1.1e+12", "log10_rate_constant_per_s": {"rev-vdW-DF2": [5.6, 6.8, 7.6], "r²SCAN+rVV10": [6.2, 7.2, 8.0], "optB88-vdW": [4.3, 5.7, 6.6], "RPBE": [2.8, 4.4, 5.6], "range": [3.4, 2.8, 2.4], "range_without_RPBE": [1.9, 1.5, 1.4]}}, "backward": {"rev-vdW-DF2_zero_point_change_to_the_top_eV": 0.02, "rev-vdW-DF2_prefactor_over_the_top_at_300_°C_per_s": "7.1e+12", "log10_rate_constant_per_s": {"rev-vdW-DF2": [5.0, 6.4, 7.4], "r²SCAN+rVV10": [3.5, 5.2, 6.3], "optB88-vdW": [4.2, 5.7, 6.8], "RPBE": [5.5, 6.8, 7.7], "range": [2.0, 1.6, 1.4], "range_without_RPBE": [1.5, 1.2, 1.1]}}, "from_the_gas": {"about": "Of an ideal gas that is trapped at every collision, and then either leaves or takes this step, on 15 sites a nm². It assumes a free way to where the path begins, which may be a ready hole in the layer, so the real chance may be orders of magnitude lower.", "collisions_per_site_and_s_at_10_Pa": [14000.0, 13000.0, 12000.0], "log10_chance_per_collision_if_the_way_in_is_free": {"rev-vdW-DF2": [-0.1, -0.6, -1.0], "r²SCAN+rVV10": [0.0, 0.0, -0.2], "optB88-vdW": [-0.1, -0.6, -1.0], "RPBE": [-11.3, -10.1, -9.2], "range": [11.3, 10.1, 9.0], "range_without_RPBE": [0.1, 0.6, 0.8]}}}, "in_rev-vdW-DF2": {"apart": {"CH3OH*": "O to 1 Mo", "CH2OH*": "C to 2 Mo; O to 1 Mo", "H*": "H to 3 Mo"}, "along_the_path": {"before": {"eV_against_the_top_on_the_structures_mesh": -0.75, "parting_C1–H4_Å": 1.1, "bonded": "O to 1 Mo"}, "top": {"eV_against_the_top_on_the_structures_mesh": 0.0, "parting_C1–H4_Å": 1.57, "bonded": "C to 1 Mo; H to 2 Mo; O to 1 Mo"}, "after": {"eV_against_the_top_on_the_structures_mesh": -0.74, "parting_C1–H4_Å": 2.7, "bonded": "C to 2 Mo; H to 3 Mo; O to 1 Mo"}}, "at_the_top": {"bonds_to_the_slab_Å": {"C1–Mo(s)": [2.44], "H4–Mo(s)": [1.83, 2.05], "O5–Mo(s)": [2.19]}, "own_bonds_Å": {"C1–H2": 1.1, "C1–H3": 1.1, "C1–O5": 1.43, "O5–H6": 0.99}, "bader_charge_e": -0.23, "bader_charges_e": {"C1": 0.25, "H2": 0.08, "H3": 0.09, "H4": -0.15, "O5": -1.11, "H6": 0.61}, "work_function_eV": {"the_layer_alone": 6.35, "with_it": 5.85}, "wavenumbers_cm-1": "905i 157 194 247 323 405 634 666 777 947 1116 1160 1272 1394 1579 2976 3049 3263", "to_the_nearest_spectators_Å": ["H6–O(l) 1.88", "H4–C(l) 2.37", "H3–C(l) 2.57"], "structure_Å": "C1 0.00 0.00 2.25; H2 0.58 0.47 3.06; H3 -1.07 0.02 2.50; H4 0.89 0.91 1.33; O5 0.40 -1.36 2.07; H6 1.20 -1.64 2.59; Mo(s) -0.36 0.86 0.00; Mo(s) 2.35 0.91 -0.11; Mo(s) 0.52 -1.69 -0.09; O(l) 2.66 -2.83 2.51; C(l) 3.18 0.38 1.64; C(l) -2.26 2.04 1.44"}}, "doubts": ["The barrier to getting through the layer from the gas has no estimate here, and may be what limits this step."], "run_times": ["a search for a fragment's layers with the learned potential PET-MAD (104 atoms): 2,762 s on 16 vCPUs (AMD EPYC).", "anneals by molecular dynamics, and relaxations with a learned potential, and not DFT (80 atoms): 121 s on one shared H100.", "relaxations with a learned potential, and not DFT (80 atoms): 1 s on one shared H100.", "rev-vdW-DF2 relaxation of a slab in our DFT code, 4 runs (80 atoms): 62 to 118 s each on 16 vCPUs (AMD EPYC).", "rev-vdW-DF2 single point on a slab in our DFT code, with a search for lower electronic states, 4 runs (80 to 86 atoms): 94 to 530 s each on 16 vCPUs (AMD EPYC, Intel Xeon).", "a search for a fragment's poses with the learned potential PET-MAD (70 atoms): 112 s on 16 vCPUs (AMD EPYC).", "a search for a step's saddles with the learned potential PET-MAD, 2 runs (70 to 86 atoms): 476 to 1,487 s each on 16 vCPUs (AMD EPYC, Intel Xeon).", "a search for a fragment's poses among spectators with the learned potential PET-MAD (86 atoms): 333 s on 16 vCPUs (AMD EPYC).", "rev-vdW-DF2 search for a saddle and its ends in our DFT code, with the learned potential PET-MAD choosing the steps (86 atoms): 1,554 s on 16 vCPUs (Intel Xeon).", "r²SCAN+rVV10 single point on a slab in our DFT code, with a search for lower electronic states, 2 runs (80 to 86 atoms): 161 to 185 s each on 16 vCPUs (AMD EPYC).", "optB88-vdW single point on a slab in our DFT code, with a search for lower electronic states, 2 runs (80 to 86 atoms): 90 to 283 s each on 16 vCPUs (Intel Xeon).", "RPBE single point on a slab in our DFT code, with a search for lower electronic states, 2 runs (80 to 86 atoms): 57 to 116 s each on 16 vCPUs (AMD EPYC, Intel Xeon).", "rev-vdW-DF2 force constants of an adsorbate by finite differences in our DFT code (86 atoms): 763 s on 16 vCPUs (AMD EPYC)."]}